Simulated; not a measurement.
{"formula": "Y7PtS5", "space_group": "Cmcm", "property": "plasma frequency and Fermi velocity", "method": {"name": "r²SCAN", "program": "The DFT code and BoltzTraP2 26.3.1", "known_error": "In our tests on 28 metals, its plasma frequencies missed the measured ones by 13% in the median and were mostly too high, most of all in the magnets Fe and FeSn, at 1.7 and 2.6 times the measured."}, "notes": ["BoltzTraP2 interpolated the bands from 531 irreducible k-points. The sums over the Fermi surface are at 300 K, without spin–orbit coupling. The plasma frequency is Drude's, unscreened. All electrons are taken to have one mean free path λ, which isn't calculated. Correlations that make electrons heavier are left out."], "structure": {"cell": {"a": 3.859, "b": 12.902, "c": 23.539}, "sites": [["Y", "4c", 0, 0.4638, 0.25], ["Y", "8f", 0, 0.0903, 0.6106], ["Y", "8f", 0, 0.1925, 0.1782], ["Y", "8f", 0, 0.3622, 0.5365], ["Pt", "4c", 0, 0.8011, 0.25], ["S", "4a", 0, 0, 0], ["S", "8f", 0, 0.2753, 0.0707], ["S", "8f", 0, 0.4503, 0.641]], "relaxed_in": "r²SCAN", "starting_structure": "a calculated one from the Alexandria database"}, "values": {"plasma_frequency_eV": 2.78, "rms_fermi_velocity_1e5_m_per_s": 3.89, "resistivity_times_mean_free_path_1e-16_ohm_m2": 26.8, "lowest_plasma_frequency_eV": 2.05, "highest_plasma_frequency_eV": 3.46, "resistivity_times_mean_free_path_along_best_axis_1e-16_ohm_m2": 18.4, "resistivity_times_mean_free_path_along_worst_axis_1e-16_ohm_m2": 45.0}, "ground_state": {"method": "r²SCAN", "program": "dft", "energy_above_hull_meV_per_atom": 2, "magnetic_order": "none"}, "notes_on_the_results": {"notes": ["The plasma frequency is 3.46 eV along a, 2.64 along b and 2.05 along c, with a root mean square of 2.78. On their own k-mesh, these sums have 0.44 states per eV and atom at the Fermi level.", "The resistivity times λ is 18.4 × 10⁻¹⁶ Ω m² along a, 28.3 along b and 45.0 along c, with a harmonic mean of 26.8."]}, "run_times": {"this_property": ["r²SCAN single point with band energies, 7 runs (26 atoms, 80 k-points): from 23 s (bands at 44 k-points) to 1.9 min (bands at 320 k-points) on 16 vCPUs, summing to 8.4 min.", "BoltzTraP2, band interpolation and Boltzmann transport, 4 runs (26 atoms, 12 bands): from 5 s (44 irreducible k-points) to 6 s (202 irreducible k-points) on 4 vCPUs (Intel Xeon), summing to 21 s.", "Together these used 2.3 vCPU-hours."]}}